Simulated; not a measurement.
{"material": "amorphous Sc₀.₇Si₀.₃O₁.₆₅ on 4H-SiC", "family": "amorphous insulators on GaN and silicon carbide", "design": {"channel": "4H-SiC", "host": "Sc", "guest": "Si", "share": 0.3, "nitrogen": 0}, "what": "one cell of amorphous Sc₀.₇Si₀.₃O₁.₆₅", "formula": "Sc28O66Si12", "method": "Quenched from the melt with the learned potential PET-MAD, which also gave the vibrations, and relaxed with its cell in r²SCAN (our DFT code). The gap with vibrations is from one snapshot, so its difference from the gap at rest is noisy. A gap is at Γ. It passes over one filled level for every 20 anions, and up to as many empty ones that are spread over fewer than ten atoms. Our DFT code is version 0.2.0, and VASP is version 6.6.1, in our patched build r10. PET-MAD gives forces in two ways, as the gradient of its energy and by a quicker direct prediction, which needn't agree with it. This cell was quenched with the gradient, and the glasses in the method's own check against measurements with the direct forces. The optical permittivity is from r²SCAN in VASP.", "check_against_measurements": {"summary": "Barriers for holes were compared with 18 photoemission values from three groups, mostly of simple oxides on GaN. A change of insulator within one group's values was 0.63 eV off, against 1.03 eV for predicting no change, but among the metal oxides alone it was hardly better than predicting no change. Barriers for electrons failed the same check (1.6 eV off, no better than no change), and oxynitrides, the interface's own dipole and the other properties are unchecked.", "properties": {"barrier for holes": {"bar": "missed, with an error in a change of 0.63 eV, where 0.5 was allowed and predicting no change gives 1.03", "least_change_taken_as_resolved": "0.65 eV"}}, "failed": {"barrier for electrons": "an error in a change of 1.63 eV, against a bar of 0.50 and 1.60 for predicting no change"}}, "known_limit": "Against 12 measured cases on GaN and SiC, ten of this method's conduction edges were within about 0.8 eV, as often high as low. MgO's was about 3 eV too low, and that of an oxide of Al and Ti 1.5 eV too high. So a change in the barrier for electrons between insulators was no better than predicting none.", "caveats": ["By our own rule, a cell is partly crystallised if its cations' strongest Bragg peak is over half a perfect crystal's. Glassy ones have 0.15 to 0.4 of it, and some lie between.", "The hybrid's gaps of these glasses can miss those of real films by about 2 eV either way. Silica's is 9.9 eV against a measured 8.9 (Afanas'ev and Stesmans, 2000), and MgO's barriers on GaN are 2.3 eV for holes and 0.1 for electrons, against a measured 1.2 and 2.8 (Supardan and colleagues, 2019)."], "quench_ps": 14.1, "partly_crystallised": false, "density_g_cm3": 3.207, "optical_permittivity_zz": 3.426, "gap_ev": {"r2scan": 4.606, "hse06": 5.889, "dielectric_dependent_pbe0": 7.094, "dielectric_dependent_pbe0_with_vibrations": 6.688}, "cations": {"Sc": {"anions_around": 5.607, "median_bond_angstrom": 2.106}, "Si": {"anions_around": 4.083, "median_bond_angstrom": 1.634}}, "largest_force_left_ev_angstrom": 0.024, "structure_from_learned_potential": {"lattice_angstrom": [[11.074, 0.0, 0.0], [0.0, 11.074, 0.0], [0.0, 0.0, 11.074]], "sites_fractional": [["O", 0.1281, 0.6872, 0.0432], ["O", 0.9246, 0.4849, 0.7283], ["O", 0.2861, 0.4356, 0.3963], ["O", 0.6385, 0.0614, 0.8667], ["O", 0.7024, 0.5365, 0.6424], ["O", 0.1272, 0.4407, 0.1891], ["Sc", 0.6035, 0.6175, 0.8071], ["Sc", 0.1935, 0.5662, 0.3036], ["Sc", 0.0849, 0.3953, 0.7816], ["Sc", 0.5227, 0.2744, 0.2088], ["Sc", 0.654, 0.8945, 0.7392], ["Sc", 0.0225, 0.5683, 0.571], ["Sc", 0.8614, 0.5196, 0.3405], ["O", 0.4046, 0.3965, 0.1643], ["O", 0.8817, 0.7063, 0.5722], ["O", 0.0499, 0.9009, 0.8141], ["Sc", 0.2547, 0.3604, 0.0608], ["O", 0.8709, 0.4491, 0.5065], ["O", 0.205, 0.2041, 0.1555], ["Sc", 0.6448, 0.2357, 0.7762], ["O", 0.5182, 0.5263, 0.4113], ["O", 0.7863, 0.2564, 0.9039], ["Si", 0.5998, 0.6343, 0.3526], ["Sc", 0.4656, 0.5593, 0.111], ["O", 0.1256, 0.4547, 0.9522], ["O", 0.7933, 0.8911, 0.2988], ["O", 0.2102, 0.9601, 0.9908], ["O", 0.4164, 0.7324, 0.0325], ["O", 0.6571, 0.2589, 0.3411], ["Si", 0.2945, 0.177, 0.8093], ["Si", 0.1945, 0.9283, 0.8505], ["Sc", 0.069, 0.265, 0.2521], ["O", 0.1091, 0.4147, 0.5922], ["Sc", 0.7122, 0.4137, 0.9705], ["O", 0.2927, 0.2084, 0.9488], ["O", 0.8713, 0.1266, 0.3469], ["O", 0.3917, 0.4258, 0.5904], ["O", 0.281, 0.9449, 0.2209], ["Sc", 0.2977, 0.0759, 0.368], ["O", 0.3835, 0.9264, 0.4383], ["O", 0.4366, 0.167, 0.7623], ["O", 0.5065, 0.1861, 0.0415], ["Si", 0.7366, 0.6802, 0.592], ["Sc", 0.7546, 0.6597, 0.0814], ["O", 0.3473, 0.6298, 0.2335], ["Si", 0.9114, 0.9242, 0.8696], ["O", 0.7239, 0.6357, 0.4331], ["Sc", 0.819, 0.9308, 0.1163], ["O", 0.8519, 0.5238, 0.0013], ["O", 0.6384, 0.7918, 0.5703], ["Sc", 0.2371, 0.3098, 0.531], ["O", 0.6739, 0.3465, 0.124], ["O", 0.3559, 0.1521, 0.5359], ["Si", 0.4659, 0.1175, 0.6237], ["O", 0.5315, 0.7639, 0.3483], ["O", 0.7242, 0.0206, 0.485], ["O", 0.6373, 0.5902, 0.2185], ["O", 0.5155, 0.98, 0.6331], ["O", 0.4206, 0.135, 0.2608], ["O", 0.0227, 0.5933, 0.3909], ["Sc", 0.2831, 0.6944, 0.6641], ["O", 0.7332, 0.7225, 0.7427], ["O", 0.2644, 0.8054, 0.8141], ["O", 0.5606, 0.806, 0.8631], ["O", 0.6184, 0.578, 0.9841], ["O", 0.9076, 0.0476, 0.9487], ["Sc", 0.5625, 0.9088, 0.4613], ["Sc", 0.7313, 0.2093, 0.4868], ["Sc", 0.39, 0.4475, 0.7733], ["Si", 0.8167, 0.4381, 0.6407], ["O", 0.2471, 0.2952, 0.7368], ["O", 0.1591, 0.2044, 0.4003], ["Sc", 0.0185, 0.5397, 0.067], ["Si", 0.9184, 0.1987, 0.9457], ["O", 0.6534, 0.8148, 0.0844], ["Sc", 0.9778, 0.8477, 0.6255], ["O", 0.9051, 0.3651, 0.2728], ["Sc", 0.3333, 0.0848, 0.0963], ["O", 0.2205, 0.5574, 0.7619], ["O", 0.7752, 0.2993, 0.6548], ["O", 0.3632, 0.4952, 0.9594], ["Sc", 0.9729, 0.7773, 0.3205], ["Si", 0.8397, 0.9915, 0.3955], ["O", 0.2335, 0.0474, 0.7722], ["Sc", 0.1506, 0.8509, 0.1303], ["O", 0.8429, 0.9339, 0.7401], ["O", 0.442, 0.617, 0.7377], ["O", 0.9411, 0.2264, 0.0887], ["O", 0.8625, 0.8264, 0.9659], ["O", 0.7062, 0.0755, 0.1051], ["O", 0.894, 0.6524, 0.2038], ["O", 0.1546, 0.7582, 0.2972], ["Si", 0.3869, 0.5123, 0.4725], ["O", 0.5862, 0.1973, 0.5986], ["O", 0.5814, 0.3983, 0.8231], ["O", 0.3255, 0.6475, 0.4864], ["Sc", 0.3407, 0.7918, 0.3257], ["Sc", 0.2583, 0.6394, 0.9282], ["Sc", 0.7928, 0.2401, 0.2072], ["O", 0.1115, 0.7341, 0.6086], ["O", 0.4901, 0.9656, 0.0284], ["O", 0.0172, 0.2423, 0.8508], ["Si", 0.5939, 0.0757, 0.0072], ["O", 0.9551, 0.9235, 0.461], ["O", 0.9903, 0.8999, 0.1811], ["Si", 0.5278, 0.8226, 0.0048]]}, "structure_after_r2scan": {"lattice_angstrom": [[11.032, 0.092, -0.187], [0.092, 11.014, -0.109], [-0.187, -0.109, 11.306]], "sites_fractional": [["O", 0.1155, 0.6977, 0.0317], ["O", 0.9266, 0.4782, 0.731], ["O", 0.2901, 0.4226, 0.3943], ["O", 0.64, 0.0611, 0.8681], ["O", 0.7024, 0.531, 0.648], ["O", 0.1299, 0.4559, 0.1847], ["Sc", 0.596, 0.6143, 0.8194], ["Sc", 0.2008, 0.5739, 0.3163], ["Sc", 0.0833, 0.3882, 0.7764], ["Sc", 0.5268, 0.2801, 0.2065], ["Sc", 0.6438, 0.8875, 0.7534], ["Sc", 0.0309, 0.5692, 0.5823], ["Sc", 0.871, 0.5226, 0.3522], ["O", 0.406, 0.3991, 0.1505], ["O", 0.8802, 0.6993, 0.6005], ["O", 0.0484, 0.9136, 0.8029], ["Sc", 0.2526, 0.3695, 0.0527], ["O", 0.8753, 0.4528, 0.5122], ["O", 0.2073, 0.2185, 0.1407], ["Sc", 0.6492, 0.2355, 0.7721], ["O", 0.5197, 0.5204, 0.425], ["O", 0.7876, 0.2614, 0.9015], ["Si", 0.6011, 0.6238, 0.3655], ["Sc", 0.4585, 0.5646, 0.1097], ["O", 0.1192, 0.4688, 0.944], ["O", 0.7999, 0.8826, 0.2833], ["O", 0.208, 0.9668, 0.9825], ["O", 0.4345, 0.7596, 0.0883], ["O", 0.6575, 0.2627, 0.3429], ["Si", 0.2987, 0.1763, 0.8061], ["Si", 0.1943, 0.9297, 0.8454], ["Sc", 0.0796, 0.2809, 0.2433], ["O", 0.1026, 0.4015, 0.587], ["Sc", 0.7054, 0.4098, 0.9793], ["O", 0.2989, 0.215, 0.9416], ["O", 0.8576, 0.1188, 0.3569], ["O", 0.3935, 0.4108, 0.5917], ["O", 0.2792, 0.9588, 0.2034], ["Sc", 0.3034, 0.0775, 0.3543], ["O", 0.3846, 0.9225, 0.4127], ["O", 0.4392, 0.1694, 0.7583], ["O", 0.5167, 0.1992, 0.036], ["Si", 0.7345, 0.6744, 0.6093], ["Sc", 0.7444, 0.6485, 0.1064], ["O", 0.3528, 0.6195, 0.2433], ["Si", 0.9124, 0.9332, 0.8629], ["O", 0.7276, 0.6321, 0.4445], ["Sc", 0.8282, 0.9311, 0.1062], ["O", 0.8425, 0.5232, 0.0119], ["O", 0.6326, 0.7829, 0.5848], ["Sc", 0.2339, 0.302, 0.5256], ["O", 0.6828, 0.3476, 0.1325], ["O", 0.3548, 0.1434, 0.5327], ["Si", 0.4632, 0.1099, 0.6249], ["O", 0.5356, 0.7556, 0.3544], ["O", 0.7086, 0.0038, 0.4697], ["O", 0.6356, 0.58, 0.2324], ["O", 0.5022, 0.968, 0.6389], ["O", 0.4222, 0.143, 0.2495], ["O", 0.0289, 0.605, 0.4033], ["Sc", 0.2827, 0.6959, 0.6599], ["O", 0.7235, 0.7175, 0.7595], ["O", 0.2574, 0.7994, 0.8164], ["O", 0.5446, 0.7999, 0.878], ["O", 0.6087, 0.5758, 0.9956], ["O", 0.9107, 0.056, 0.9442], ["Sc", 0.5538, 0.8966, 0.4716], ["Sc", 0.7249, 0.1977, 0.4838], ["Sc", 0.3906, 0.4419, 0.7687], ["Si", 0.8191, 0.4342, 0.6394], ["O", 0.2456, 0.2916, 0.7332], ["O", 0.1627, 0.202, 0.3853], ["Sc", 0.0132, 0.5521, 0.0699], ["Si", 0.9212, 0.2056, 0.9495], ["O", 0.6719, 0.8167, 0.0797], ["Sc", 0.9714, 0.8502, 0.6251], ["O", 0.9138, 0.3646, 0.2843], ["Sc", 0.3344, 0.0939, 0.0883], ["O", 0.2034, 0.5552, 0.7407], ["O", 0.7745, 0.2955, 0.6481], ["O", 0.3549, 0.5124, 0.9531], ["Sc", 0.9859, 0.783, 0.3142], ["Si", 0.8279, 0.9793, 0.3887], ["O", 0.2421, 0.0439, 0.7697], ["Sc", 0.1455, 0.8606, 0.1169], ["O", 0.8323, 0.9351, 0.7392], ["O", 0.4377, 0.61, 0.7344], ["O", 0.9415, 0.2349, 0.091], ["O", 0.8777, 0.8353, 0.9576], ["O", 0.7166, 0.0811, 0.1025], ["O", 0.9025, 0.6494, 0.2082], ["O", 0.165, 0.7607, 0.2776], ["Si", 0.3877, 0.4988, 0.4782], ["O", 0.5887, 0.1786, 0.6009], ["O", 0.5779, 0.3981, 0.8233], ["O", 0.3146, 0.6283, 0.4944], ["Sc", 0.3625, 0.8006, 0.2749], ["Sc", 0.2201, 0.6258, 0.9081], ["Sc", 0.7997, 0.2397, 0.2168], ["O", 0.1115, 0.7439, 0.6076], ["O", 0.5012, 0.9766, 0.0329], ["O", 0.0218, 0.2459, 0.8608], ["Si", 0.6018, 0.0848, 0.006], ["O", 0.9438, 0.9124, 0.4593], ["O", 0.9951, 0.9121, 0.1817], ["Si", 0.5358, 0.8312, 0.0186]]}, "run_times": ["r²SCAN and HSE06 on the channel's crystal in our DFT code (8 atoms): 8 s on 16 vCPUs (Intel Xeon).", "melt and quench of the insulator on the channel with PET-MAD, 10 runs (286 atoms): 1,022 to 4,413 s each on 16 vCPUs (AMD EPYC, Intel Xeon).", "r²SCAN relaxation of the stack in our DFT code, 10 runs (382 atoms): 162 to 397 s each on 16 vCPUs (AMD EPYC, Intel Xeon).", "melt, quench and vibrations of the glass with PET-MAD, on its energy's gradient, 6 runs (106 atoms): 4,862 to 5,026 s each on 4 vCPUs (AMD EPYC).", "r²SCAN relaxation of the glass in our DFT code, 6 runs (106 atoms): 108 to 220 s each on 16 vCPUs (AMD EPYC, Intel Xeon).", "levels of the glass in our DFT code, once with HSE06 and twice with dielectric-dependent PBE0, 6 runs (106 atoms): 182 to 493 s each on 16 vCPUs (AMD EPYC, Intel Xeon)."]}